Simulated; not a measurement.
{"formula": "Sr4Nb2O9", "space_group": "P6_3/m", "property": "point defect", "of": {"defect": "interstitial Sr"}, "method": {"name": "HSE06 supercell at one k-point, with the atoms held where r²SCAN left them after a search in PBEsol, and corrected for its size", "program": "VASP 6.6.1, with our DFT code for the band gap and the permittivities, and pydefect 0.10.1 for the correction", "known_error": "This sort of defect wasn't checked systematically, but donors' levels deeper than 0.1 eV were 0.3 eV from measured ones on average, and anion vacancies' 0.5 eV."}, "notes": ["Charges from +2 to 0 were calculated, in a supercell of 90 atoms whose images lie 10.2 Å apart. There, at one mean-value k-point, away from Γ, VASP relaxed seven defect structures with PBEsol, and then, with r²SCAN, the best at each charge that the defect held. A relaxation stops, often at its first step in the second functional, once it is predicted to gain under 4 meV more in the first or 8 meV in the second, and that gain is counted. One that runs out of steps may have up to 50 meV left. The size correction (after Kumagai and Oba) uses a static permittivity of 16.5 to 19.6 by axis.", "Only its likeliest places were calculated, so a lower one may have been missed. Only the nearest neighbours are listed, so longer bonds may be left out.", "The remaining notes are on the crystal's structure and ground state.", "In a wide-gap oxide of Ti, V, Nb, Ta, Mo or W, the gap in r²SCAN is typically 0 to 15% below the measured edge of absorption, by our tests."], "caution": "Some of these results are doubtful; see the notes after them.", "values": {"host_band_gap_eV": 5.42, "stable_charges": [2, 1, 0], "further_charges_may_be_stable": true, "transition_levels": [{"charges": "+2/+1", "above_valence_band_eV": 3.58, "below_conduction_band_eV": 1.84}, {"charges": "+1/0", "above_valence_band_eV": 3.75, "below_conduction_band_eV": 1.67}]}, "structure": {"cell": {"a": 5.883, "c": 15.692}, "sites": [["Sr", "2a", 0, 0, 0.25], ["Sr", "2b", 0, 0, 0], ["Sr", "4f", "1/3", "2/3", 0.1389], ["Nb", "4f", "1/3", "2/3", 0.6542], ["O", "6h", 0.448, 0.0374, 0.25], ["O", "12i", 0.0826, 0.3501, 0.6032]], "relaxed_in": "r²SCAN", "starting_structure": "a calculated one from the Materials Project"}, "ground_state": {"method": "r²SCAN", "program": "our DFT code", "energy_above_hull_meV_per_atom": 0, "magnetic_order": "none"}, "notes_on_the_results": {"notes": ["VASP then ran HSE06 on four of the defect's structures and on the perfect cell, with the atoms held. Those are the states that were stable in r²SCAN or might become so, and the hybrid hasn't tested any other charge. The valence-band top is the perfect cell's highest level, moved by r²SCAN's step from its k-point to the true top, and the gap of 5.4 eV is HSE06's by our DFT code.", "As the Fermi level rises through the gap, the defect's charge goes from +2 to +1, then 0. (+2/+1) lies 3.58 eV above the valence-band top and 1.84 eV below the conduction-band bottom. (+1/0) lies 3.75 eV above the valence-band top and 1.67 eV below the conduction-band bottom. No negative state was found to be stable in the gap.", "Counting from the valence-band top, the study from r²SCAN's energies, in the same gap, has (+2/+1) at 3.34 eV; (+1/0) unsettled at 3.99 eV. That study's energy at a charge of +1 isn't plain r²SCAN's, whose self-interaction tends to spread a carrier. The trapped electron's energy is taken from its orbital, as calculated in the same structure without that carrier.", "At a charge of +2, it has 6 O at 2.47 to 2.55 Å, 1 Sr at 2.91 Å and 1 Nb at 3.00 Å, and 2 Sr atoms have moved 1.0 to 1.1 Å away from it. At a charge of +1, with one unpaired electron and 81% of the atoms' spin on two Nb, it has 6 O at 2.49 to 2.53 Å, 1 Sr at 2.95 Å and 1 Nb at 2.95 Å, and one Sr atom has moved 1.3 Å away from it. At a charge of 0, it has 6 O at 2.46 to 2.58 Å and 1 Nb at 2.92 Å, and one Sr atom has moved 1.5 Å away from it.", "With self-interaction taken out, the study in r²SCAN traps an electron 2.08 eV from the conduction-band bottom, at a charge of +1. Methods can differ by half an eV or more on such a carrier, even on one structure.", "No run was made at a negative charge, since the search stops where PBEsol shows no level of the defect's own for more electrons, so such a state isn't ruled out.", "The charge +1 is stable by only 0.08 eV, which is within this method's error, so it may not be stable at all. In such a compound of Nb, HSE06's gap may be too wide as well as too narrow, and the levels' depths err with it.", "The remaining notes are on the crystal's structure and ground state.", "The crystal's relaxation began in space group P-1 with 30 atoms in the primitive cell, and ended within 0.03 Å of the higher symmetry of space group P6_3/m."]}, "run_times": {"this_property": ["Our DFT code, r²SCAN single point, 2 runs (30 atoms): 16 s (24 k-points) and 48 s (112 k-points) on 16 vCPUs (Intel Xeon).", "Our DFT code, HSE06 single point with band energies (30 atoms, 16 k-points, bands at 1 k-point): 4.0 min on 16 vCPUs (Intel Xeon).", "Our DFT code, r²SCAN single point with band energies (30 atoms, 50 k-points, bands at 4 k-points): 13 s on 16 vCPUs (Intel Xeon).", "Our DFT code, r²SCAN DFPT Γ-point phonons, permittivity and Born charges with their ground state (30 atoms, 24 k-points, 32-point k-mesh for the field's response in a reduced basis): 37 min on 16 vCPUs (Intel Xeon).", "pydefect, finite-size charge corrections, 16 runs: 2 to 6 s each on 4 vCPUs (AMD EPYC), summing to 50 s.", "Its runs, timed or not, include those on the perfect crystal, and the semilocal search for the defect's structures."]}}